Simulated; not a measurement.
{"material": "amorphous As₅₀Sn₁₀Sb₇Te₃₃", "nominal_atomic_percent": {"As": 50.0, "Sb": 7.0, "Sn": 10.0, "Te": 33.0}, "how_its_cells_were_made": "A learned potential (a NEP) cooled 6 melts of about 100 atoms (starting temperature 1200 K) at 0.7 K/ps, under 0.3 GPa, and another, PET-MAD, annealed them. VASP, in r²SCAN+rVV10 without spin, then relaxed each glass's atoms and volume at 0 K. The melts were cooled under a load, which was chosen to bring six trial glasses near their measured densities. So fast a quench leaves more disorder than a real glass has, and the composition may really crystallise or unmix.", "cell": "Number 6 of 6. One cell's values scatter about the glass's.", "atoms_in_the_cell": {"As": 51, "Sb": 7, "Sn": 10, "Te": 34}, "structure": {"method": "A learned potential's quench, last relaxed in r²SCAN+rVV10 by our DFT code.", "cubic_cell_side_angstrom": 14.575, "positions_angstrom": {"As": [[4.57, 4.85, 0.49], [3.07, 12.49, 0.77], [12.39, 12.08, 7.12], [0.53, 10.59, 13.78], [9.14, 8.11, 4.28], [13.41, 5.61, 10.46], [7.14, 9.35, 0.3], [6.26, 7.06, 9.12], [5.32, 10.67, 9.9], [14.52, 10.82, 7.7], [13.2, 2.01, 3.8], [6.33, 9.31, 8.0], [11.8, 1.66, 7.06], [5.06, 13.17, 6.19], [12.16, 12.28, 0.99], [7.44, 0.81, 6.8], [3.27, 8.68, 0.91], [1.72, 10.5, 1.36], [11.91, 11.79, 13.11], [8.12, 12.62, 13.09], [9.05, 10.53, 1.42], [14.21, 13.74, 1.19], [10.32, 13.63, 12.68], [7.74, 0.79, 4.29], [8.18, 12.88, 1.0], [9.65, 7.83, 6.69], [13.29, 3.34, 5.91], [14.36, 6.83, 13.82], [1.07, 13.01, 13.88], [11.37, 9.53, 7.28], [4.36, 7.97, 10.41], [4.31, 8.29, 6.87], [10.9, 1.68, 4.77], [2.11, 13.24, 3.77], [11.12, 5.29, 12.81], [3.13, 10.86, 8.79], [13.51, 4.67, 12.73], [4.98, 6.8, 13.66], [7.2, 5.81, 13.13], [7.14, 0.27, 12.59], [2.65, 8.43, 8.7], [9.85, 14.01, 4.63], [10.95, 5.79, 6.33], [2.11, 11.89, 10.78], [2.72, 12.45, 6.03], [0.97, 2.92, 6.88], [13.52, 8.58, 8.0], [2.42, 9.99, 12.32], [9.59, 14.14, 7.1], [10.29, 13.49, 10.25], [9.63, 2.79, 11.25]], "Sb": [[8.76, 11.34, 10.03], [3.78, 0.91, 3.53], [8.27, 0.7, 10.17], [4.63, 14.37, 11.57], [6.03, 2.98, 13.78], [11.84, 7.09, 0.26], [2.11, 3.02, 11.16]], "Sn": [[10.46, 2.74, 13.93], [1.83, 4.79, 5.03], [12.41, 6.48, 4.21], [8.97, 4.43, 4.79], [10.18, 5.33, 10.05], [5.27, 6.29, 2.82], [14.35, 14.24, 4.52], [2.08, 3.54, 0.12], [13.36, 0.15, 12.12], [0.46, 9.4, 3.93]], "Te": [[12.48, 4.74, 1.98], [12.25, 8.89, 2.78], [1.57, 2.78, 3.0], [8.09, 7.4, 11.15], [8.67, 11.7, 7.22], [6.09, 13.37, 3.66], [1.21, 4.7, 8.87], [3.39, 6.01, 11.77], [5.81, 13.18, 9.2], [0.98, 0.68, 10.33], [3.31, 10.01, 5.12], [10.43, 9.63, 13.25], [4.68, 2.34, 10.2], [8.08, 2.8, 1.11], [5.39, 9.64, 2.3], [12.11, 2.32, 10.53], [2.15, 7.09, 2.72], [12.65, 11.95, 4.51], [14.15, 11.59, 10.18], [4.46, 11.36, 13.38], [3.92, 1.23, 0.06], [7.08, 6.8, 5.26], [10.94, 9.48, 9.91], [13.91, 1.51, 0.06], [14.08, 7.93, 11.44], [8.16, 10.54, 3.99], [0.11, 7.21, 5.98], [4.09, 1.05, 6.42], [4.47, 4.49, 6.08], [10.42, 14.21, 1.42], [8.11, 6.93, 0.8], [13.84, 14.45, 7.33], [8.35, 3.23, 7.36], [5.69, 3.52, 3.79]]}}, "density": {"method": "The volume that VASP's r²SCAN+rVV10 gave after the learned potential's quench.", "known_error": "It was about 4% under the measured density in 32 chalcogenide glasses and films.", "g_per_cm3": 5.47}, "thermal_conductivity": {"method": "Calculated by the harmonic theory of Allen and Feldman, in r²SCAN+rVV10 without spin, by our plane-wave PAW DFT code. That relaxed the cell's atoms again at its volume, to 0.003 eV/Å, and found its force constants by perturbation theory, at 300 eV and Γ. They were interpolated to 4×4×4 wavevectors. The long-ranged forces of the Born charges are left out in this cell, where the filled and empty levels at that k-point, which may be a defect's, lie within 0.5 eV, and the levels there are smeared by 0.05 eV. A mode's diffusivity sums its couplings to the others by the heat flux, and we gave that sum's delta function a Gaussian's standard deviation of 0.34 meV, which is four spacings of the lower half of the modes. The modes have Bose–Einstein statistics, and the structure is frozen at every temperature. Anharmonicity, the long free paths of sound waves, any electrons' heat and a film's interfaces are left out.", "known_error": "It usually reads low, and it failed its check on changes. For about 35 chalcogenide glasses and films at room temperature, it gave a median of about 0.75 of the measured value, and 0.6 to 1.15 for eight in ten. Most bulk selenides read about 0.7, as did Ge₂Sb₂Te₅, the best-measured film, while one laboratory's films and two Te-rich glasses mostly read high. It followed the changes among bulk Ge–Ga–Se glasses, but among like tellurides it did worse than assuming none. Other temperatures are unchecked, and many such glasses soften or crystallise below 600 K.", "at_300_k_w_per_m_k": 0.15, "along_x_y_and_z_at_300_k_w_per_m_k": [0.153, 0.151, 0.146], "by_temperature_w_per_m_k": {"100 K": 0.14, "150 K": 0.146, "200 K": 0.148, "250 K": 0.149, "300 K": 0.15, "400 K": 0.151, "500 K": 0.151, "600 K": 0.151}}, "run_times": ["r²SCAN+rVV10 relaxation, perturbation theory and Allen–Feldman sums in our DFT code (102 atoms): 1,030 s on 16 vCPUs (AMD EPYC)."]}